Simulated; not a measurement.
{"film": "amorphous In–Ga–Zn oxide (In:Ga:Zn = 3:2:1)", "defect": "a proton", "series": "Protons in whole cells of amorphous In–Ga–Zn oxides, from film to film", "method": "Plane-wave PAW DFT in our DFT code, at the one k-point (¼, ¼, ¼) and at the film's own fixed lattice. r²SCAN found the structures, with the middle of a smooth cutoff at 330 eV in the searches and then at 540 eV. HSE06, DD-PBE0 and HISS are single points at those structures, at 510 eV. DD-PBE0 has 1/ε∞ = 0.267 of exact exchange, by the film's calculated ε∞, and HISS is a double range-separated hybrid. An even number of electrons was relaxed without spin, and then tested for a lower magnetic state in r²SCAN, but not in the hybrids. \"HSE06, relaxed\" has each structure converged again in HSE06. The search alone was at the k-point (½, ½, ½). A site is named by the metals about its O in the perfect film. The proton was relaxed from three starts on every O, and from more on the lower ones, with no anneal of the film. The hydride was relaxed in holes throughout the cell, and again about the lowest. A minimum or a hop wasn't kept if its atoms that move over 0.5 Å are 20 or more, and form a chain across the cell, and so join their own images. A glass can relax for good when it's disturbed. So at low or limiting minima the defect was undone and the film relaxed, and any gain of over 0.05 eV was added back there, and at each minimum that is nearer to that film than to the first. That test can miss a gain, so a low site may still owe some of its depth to one. It can also find a gain that a form hadn't taken, which puts that form too high. At −1, H was also searched throughout the cell as a hydroxyl beside two electrons that metals trap, mostly by drawing two metals together as the O between them made way. That search was at (¼, ¼, ¼), and passed over any form whose undoing left the glass itself lower. Each such form has its own correction for images. It had no hops, so how fast it arises is unknown. The table's energies are r²SCAN single points at 540 eV on the search's structures. An O's lowest minimum may also be one that the search for hops came upon, and the low sites were searched hardest. The cell's lowest were relaxed again at 540 eV. A linear fit of ours, of the hybrids' energies to interatomic distances, then picked any further minima of charge +1 that a hybrid might put under the lowest, and up to three of those were converged too. One was passed over if it lay in another relaxed film, or if its own or a neighbour's undoing showed a gain in r²SCAN, or by that fit one of over half its depth in a hybrid. No value is the fit's. A formation energy has the Fermi level at the same method's conduction edge, with the atoms at rest, counts O from ½O₂ and H from ½H₂, and has Kumagai and Oba's correction for a charge's images, as the mean over the cell's converged structures at that charge. The level is the Fermi level at which the lowest forms that were found at the two charges tie, wherever they lie in the cell. It's counted from that edge, so one in the gap is negative. Lengths, charges and harmonic wavenumbers are r²SCAN's. In, Ga and Zn count as bonded to O within 2.65, 2.35 and 2.5 Å, and to H within 2.45, 2.2 and 2.25. A bond to O is broken or made if it passes that by 0.15 Å on both sides.", "film's_making": "The film is modelled by 8 cubic, periodic and stoichiometric cells of 174 atoms, with no surface and no hydrogen of their own. A learned potential cooled each from a melt, at 10 K/ps from 1,900 to 700 K, at no pressure. r²SCAN relaxed the cells to zero pressure, though a cube keeps a shear stress of about 1 GPa, and aged them: it put a vacancy (neutral, and +2) or a proton at each O, or a hydride beside each metal atom, relaxed, undid that and relaxed again, and kept any form that was over 0.04 eV lower with no O–O or metal–metal bond. A wider search can still find lower ones. A sputtered or ALD film isn't made so, and its structure may differ.", "known_errors": "In six cells of different compositions, r²SCAN's search for the proton went on with more starts at every O and about 70% more hops, which lowered the lowest site in one, by 0.06 eV. An anneal by a learned potential, of 32 ps at up to 900 K, then led to a deeper site in two, by 0.12 and 0.18 eV (9 and 15% of the long-range barrier), or in all six, by up to 0.5, if changes that span the cell count. None of those cells was of lowered density. Some of a site's depth in a hybrid may be a gain of the film's that r²SCAN lacks. The remaining tests were of defects at single sites in such films. Forms in five compositions were relaxed again in cells eight times as large, in r²SCAN at the lower cutoff and with no new search. Some bare vacancies then gave their electrons to the band, and fell by 0.4 to 1.5 eV (30% of r²SCAN's gap or more), so the small cell can hold forms that a film wouldn't. They were all three neutral ones whose filled level lay within 0.3 eV of the conduction edge, three of 13 from there to 0.7, and seven of nine at +1 within 0.6, but none of 13 deeper forms. With electrons kept at the defect, 39 levels moved by 0.05 eV (root mean square; 4% of that gap), and 81 formation energies by 0.06, but 20 others, in which more than five atoms move over 0.5 Å, by 0.18 (15%). At the same structures, 16 r²SCAN levels differed in VASP by 0.04 eV, and 40 formation energies by 0.07 (root mean squares; 3 and 5% of the gap). From each method's conduction edge, 29 levels lay on average 0.57 eV higher in r²SCAN than in the RPA with G₀W₀'s edge, and 0.40 higher in HSE06 (19 and 14% of G₀W₀'s gap). DD-PBE0's and HISS's differed from the RPA's by 2 and 5% of it (root mean squares), though their gaps are 17% wider. Those tests were made before the hydroxyl was searched at −1. With about twice the starts its energy stayed within 0.05 eV at 17 of 24 sites, fell at six, by up to 0.3 eV (about 25% of r²SCAN's gap), and rose at one, by 0.4. A site then also starts from the whole cell's other minima, which lowered about one in eight, by a median of 0.3 eV and up to 1.2. Others may be missed by as much. In cells eight times as large, 20 forms with two electrons trapped beside one H were relaxed again too. Five of the nine whose filled level lay over r²SCAN's conduction edge or within 0.3 eV of it gave them to the band, but none of 11 deeper ones. With their electrons kept, their levels moved by 0.05 eV (root mean square; 3% of r²SCAN's gap). With the hydroxyl, 13 r²SCAN levels differed in VASP by 0.02 eV (2% of the gap), and 11 lay on average 0.57 eV over the RPA's, HSE06's 0.36 over, DD-PBE0's 0.04 under and HISS's 0.06 over (19, 12, 1 and 2% of G₀W₀'s gap). The correction for images puts its whole charge at the H, which by a model of two point charges lowers its level by about 0.02 eV.", "lab_check": "We found no measured thermodynamic level or formation energy of this defect in an amorphous film, so those and their trends with composition are unchecked. r²SCAN and HSE06 make H a shallow donor in crystalline ZnO, In₂O₃ and β-Ga₂O₃, as H or muonium is observed to be, while DD-PBE0 and HISS put its (+1/−1) level 0.3 eV under β-Ga₂O₃'s conduction edge. In dense amorphous InGaZnO₄ each method makes the lowest H⁺ stabler than the lowest H⁻ up to the conduction edge, in all eight cells, and in HSE06 no neutral atom was stable at any of 58 sites, as measured carriers and muons imply. A hydroxyl beside two trapped electrons, which was searched after that check, is stabler than the cell's lowest H⁺ at the edge in one of them in DD-PBE0 and HISS, and in none in r²SCAN or HSE06. With no bar set, H⁻'s filled level there (at the 50 or so sites where it stood out from the valence band) was on average 27% shallower in HSE06 than a measured state that grows with H but may be OH's, and 3 to 6% deeper in HISS and DD-PBE0. Five of hydrogen's harmonic wavenumbers in crystalline ZnO and In₂O₃ were 5.3% from measured ones in r²SCAN (root mean square, with the stretches' anharmonicity taken out), which just misses our bar of 5%. HSE06's gap of amorphous InGaZnO₄ is 21% under measured ones, and DD-PBE0's and HISS's are 8 to 9% over.", "cell": {"name": "cell 1", "atoms": "In36 Ga24 Zn12 O102", "side_Å": 13.07, "film's_density_g/cm³": 6.15, "defects_per_cm³": "4e+20"}, "table_in_r²SCAN": {"columns": "the O and its metals; and at its lowest minimum, H's distances to that O and to the next in Å, the furthest move of an atom of the film in Å, and the energy. Energies are in eV, over the table's lowest.", "rows": ["72 Ga2Zn2 1.016 1.63 0.7 1.49", "73 In2Ga 1.020 1.57 1.3 0.00", "74 In2Zn 1.002 1.79 0.7 0.67", "75 In3Zn 0.980 2.09 1.0 1.44", "76 In3Zn 0.983 1.95 1.4 0.51", "77 In3 0.971 2.29 0.3 0.67", "78 In3Ga 0.990 1.87 0.3 0.61", "79 Ga2 1.056 1.39 0.7 0.57", "80 In2Ga2 1.017 1.60 0.4 2.15", "81 InGa2Zn 1.011 1.62 0.4 1.03", "82 Ga2Zn 0.972 2.21 0.3 0.88", "83 In3 0.970 2.13 0.3 0.85", "84 InGa2 0.977 2.10 0.3 1.30", "85 In2Ga 1.045 1.50 0.6 1.19", "86 In3Ga 1.022 1.56 0.6 1.24", "87 In3 1.021 1.62 0.4 0.52", "88 In4 0.983 1.84 0.8 0.39", "89 InGaZn2 0.981 2.07 0.5 0.74", "90 In3Zn 0.990 1.67 0.5 0.47", "91 InGaZn 1.035 1.51 0.3 0.49", "92 Ga3 0.988 2.01 0.3 1.16", "93 In3Ga 1.007 1.68 0.4 0.95", "94 In2Ga 0.984 1.79 0.5 0.19", "95 InGaZn 1.001 1.75 0.5 0.53", "96 In3Ga 0.973 2.14 1.3 0.59", "97 InGaZn 0.991 1.78 0.4 0.18", "98 In2Ga 1.036 1.51 0.4 0.86", "99 In4 1.002 1.64 0.5 0.85", "100 In3Ga 0.998 1.72 0.5 1.35", "102 In3Zn 1.045 1.39 0.5 1.24", "103 In2Ga 0.973 2.00 0.7 0.41", "104 In3Ga 0.969 2.04 0.4 0.48", "105 In2Ga 0.987 1.93 1.0 0.82", "106 In2Ga2 1.004 1.76 0.5 1.38", "107 In3Zn 1.014 1.53 0.5 0.64", "108 In3 0.975 2.07 0.4 0.57", "109 In2GaZn 1.051 1.46 0.9 1.35", "110 In2Ga 0.979 2.08 0.5 0.82", "111 InGa2 0.997 1.71 0.3 0.93", "112 In2GaZn 1.007 1.62 0.9 0.66", "113 In2Zn 0.972 2.42 0.3 0.24", "114 In3Zn 0.985 1.94 1.7 0.64", "115 In2Ga 0.973 1.88 0.2 1.18", "116 In4 0.980 1.79 0.5 0.59", "117 In3 0.967 2.37 1.3 0.88", "118 Ga2Zn 0.994 1.69 0.9 0.94", "119 InGaZn 1.028 1.52 0.4 0.46", "120 In2GaZn 0.975 1.86 0.6 0.27", "121 In2Ga 1.028 1.51 0.9 1.27", "122 In3 0.985 1.78 0.3 0.38", "123 InGaZn2 0.973 2.29 0.7 0.96", "124 In2Ga 0.973 2.08 0.9 0.83", "125 In3Ga 0.993 1.75 1.2 0.51", "126 InGaZn 0.982 2.08 0.4 0.37", "127 In2Zn2 1.023 1.55 0.6 1.55", "128 Ga2Zn2 0.981 1.80 1.6 0.99", "129 InGaZn 0.973 2.00 0.3 0.18", "130 In2Ga 0.980 2.15 0.5 0.68", "131 In2Ga 1.013 1.71 1.2 0.84", "132 In2GaZn 0.983 1.81 1.8 0.20", "134 InGaZn2 0.987 1.74 0.3 1.27", "135 In2Ga2 0.978 2.07 0.9 0.82", "136 In2Ga2 0.974 1.92 0.8 1.29", "137 InGa2 0.986 2.21 1.4 0.76", "138 In2Ga 0.989 1.88 0.3 0.91", "139 In3Ga 1.001 1.59 0.7 0.93", "141 In2Ga2 0.975 2.27 1.3 1.07", "142 In2Ga 1.069 1.46 0.3 0.50", "143 InGa2Zn 0.968 2.41 0.6 1.06", "144 InGaZn2 0.970 2.35 0.7 1.27", "145 In2Zn 0.974 2.12 0.9 0.12", "146 InGa2 0.973 2.08 0.3 1.08", "147 In2Ga 0.987 1.93 0.3 0.51", "148 InGa2 0.998 1.95 0.6 0.79", "149 InGaZn 1.028 1.54 0.4 0.84", "150 In2Ga 0.999 1.70 0.6 1.24", "151 In3 1.025 1.58 0.3 0.14", "152 In2GaZn 0.986 1.73 0.6 0.55", "153 InGaZn 0.972 2.37 1.0 0.42", "154 In3Ga 0.983 2.12 0.9 1.32", "155 Ga3 0.994 2.06 0.3 1.40", "156 In3 0.983 2.01 0.3 0.15", "157 In2GaZn 0.991 1.93 0.8 0.72", "158 InGaZn 0.972 2.21 0.6 1.40", "159 In2Ga2 0.996 1.72 0.4 0.95", "160 In2Ga 0.980 1.89 0.3 1.06", "161 In2Zn 0.992 1.84 0.5 0.19", "162 InGa2Zn 1.009 1.57 0.6 1.31", "163 In2Zn2 0.988 1.88 0.7 0.93", "164 In3Ga 1.018 1.63 0.7 1.45", "165 In3Ga 1.001 1.81 0.3 1.52", "166 In3Zn 0.970 1.94 1.4 0.12", "167 In2Ga 0.990 1.94 0.2 0.68", "168 In2GaZn 1.021 1.59 1.0 0.95", "169 InGa2 1.004 1.62 1.3 0.49", "170 In2Ga 1.007 1.76 0.4 0.42", "171 InGa2Zn 1.012 1.63 1.2 0.64", "172 In3Zn 0.980 1.91 0.4 0.51", "173 In3Ga 1.025 1.58 0.7 0.89"], "mean_eV": 0.81, "standard_deviation_eV": 0.41, "mean_by_metals_eV": {"In2Zn": "0.30 at 4 sites", "In3": "0.52 at 8 sites", "InGaZn": "0.54 at 9 sites", "In4": "0.61 at 3 sites", "In2GaZn": "0.67 at 7 sites", "In3Zn": "0.70 at 8 sites", "In2Ga": "0.76 at 19 sites", "InGa2": "0.89 at 6 sites", "In3Ga": "0.99 at 12 sites", "InGa2Zn": "1.01 at 4 sites", "InGaZn2": "1.06 at 4 sites", "In2Ga2": "1.28 at 6 sites"}}, "O_on_which_no_minimum_was_kept": {"InGaZn": 1, "InGa2Zn": 1, "In2Ga2": 1}, "cell's_gap_eV": {"r²SCAN": 1.32, "HSE06": 2.41, "DD-PBE0": 3.26, "HISS": 3.31, "HSE06, relaxed": 2.5}, "lowest_at_charge_+1": [{"site": "O 73 (In2Ga)", "its_metals_in_the_perfect_film_(and_how_many_O_each_has)": "Ga at 1.84 Å (4 O), In at 2.04 Å (6 O), In at 2.28 Å (6 O)", "hydrogen_is": "a hydroxyl", "hydrogen": [{"nearest_O_Å": 1.02, "next_O_Å": 1.57, "between_those_O_Å": 2.59, "nearest_O's_metals": "Ga at 1.87 Å (4 O), In at 2.07 Å (6 O)", "Bader_charge_e": 0.64}], "H's_wavenumbers_cm⁻¹": [2655, 1303, 1036], "film's_change": {"furthest_move": "Ga by 1.33 Å", "move_over_0.5_Å": "1 Ga and 1 O", "bonds_broken": "1 In–O and 1 Ga–O", "bonds_made": "1 Ga–O"}, "atoms_within_3.5_Å_xyz": "H 0.00 0.00 0.00; O -0.97 -0.06 -0.30; O 1.53 -0.01 0.36; Ga -1.06 -0.21 -2.16; O -0.37 1.80 1.72; In -2.22 1.19 0.78; O 0.61 -1.04 -2.40; O 0.00 -2.74 0.43; In 2.47 0.38 -1.40; In 1.91 -1.93 1.10; O 0.44 -1.26 2.71; In 1.97 1.98 1.27; In -1.41 -2.06 1.82; Ga -0.06 0.49 3.14; O -2.00 -0.14 2.71", "formation_energy_eV": {"r²SCAN": -1.23, "HSE06": -1.09, "DD-PBE0": -0.73, "HISS": -0.8, "HSE06, relaxed": -1.05}}, {"site": "O 73 (In2Ga)", "its_metals_in_the_perfect_film_(and_how_many_O_each_has)": "Ga at 1.84 Å (4 O), In at 2.04 Å (6 O), In at 2.28 Å (6 O)", "hydrogen_is": "a hydroxyl", "hydrogen": [{"nearest_O_Å": 1.013, "next_O_Å": 1.61, "between_those_O_Å": 2.62, "nearest_O's_metals": "Ga at 1.89 Å (4 O), In at 2.12 Å (6 O)", "Bader_charge_e": 0.64}], "H's_wavenumbers_cm⁻¹": [2777, 1267, 1014], "film's_change": {"furthest_move": "O by 0.44 Å", "bonds_broken": "1 In–O"}, "atoms_within_3.5_Å_xyz": "H 0.00 0.00 0.00; O -0.96 -0.07 -0.31; O 1.57 0.01 0.36; Ga -0.96 -0.21 -2.19; O -0.38 1.80 1.72; In -2.22 1.30 0.71; O 0.70 -1.03 -2.42; O 0.01 -2.72 0.40; In 2.56 0.38 -1.38; In 1.94 -1.92 1.09; O 0.46 -1.24 2.68; In -1.43 -2.03 1.74; In 1.99 1.99 1.28; Ga -0.07 0.50 3.13; O -2.02 -0.20 2.69", "formation_energy_eV": {"r²SCAN": -1.16, "HSE06": -1.0, "DD-PBE0": -0.65, "HISS": -0.69, "HSE06, relaxed": -0.96}}, {"site": "O 166 (In3Zn)", "its_metals_in_the_perfect_film_(and_how_many_O_each_has)": "Zn at 1.93 Å (5 O), In at 2.19 Å (5 O), In at 2.21 Å (5 O), In at 2.30 Å (6 O)", "hydrogen_is": "a hydroxyl", "hydrogen": [{"nearest_O_Å": 0.97, "next_O_Å": 1.94, "between_those_O_Å": 2.8, "nearest_O's_metals": "Zn at 1.96 Å (5 O), In at 2.19 Å (5 O), In at 2.31 Å (5 O)", "Bader_charge_e": 0.61}], "H's_wavenumbers_cm⁻¹": [3632, 818, 630], "film's_change": {"furthest_move": "Ga by 1.39 Å", "move_over_0.5_Å": "1 Ga, 1 In and 5 O", "bonds_broken": "2 In–O and 1 Ga–O", "bonds_made": "1 In–O and 1 Ga–O"}, "atoms_within_3.5_Å_xyz": "H 0.00 0.00 0.00; O 0.14 -0.45 0.85; O 0.49 0.10 -1.87; In 2.37 -1.00 0.60; Zn 0.29 0.26 2.67; In -0.57 -2.52 0.83; In -1.25 1.27 -2.22; O 2.75 0.81 -0.34; O -1.38 2.75 -0.53; O 1.45 -2.80 0.39; In 1.83 1.85 -1.89; O -1.19 -2.90 -1.09; O -2.59 -1.83 0.97; O -2.82 0.10 -1.83", "formation_energy_eV": {"r²SCAN": -1.11, "HSE06": -1.06, "DD-PBE0": -0.72, "HISS": -0.9, "HSE06, relaxed": -1.01}}], "lowest_H⁻_at_charge_−1,_from_171_starts": [{"hydrogen_is": "H on metal", "hydrogen": [{"nearest_O_Å": 2.563, "its_metals": "In at 1.73 Å (4 O)", "Bader_charge_e": -0.34}], "H's_wavenumbers_cm⁻¹": [1744, 669, 374], "film's_change": {"furthest_move": "O by 0.53 Å", "move_over_0.5_Å": "1 O", "bonds_broken": "1 In–O"}, "atoms_within_3.5_Å_xyz": "H 0.00 0.00 0.00; In -0.93 0.36 1.41; O -2.02 -0.35 -1.54; O 2.39 -1.17 0.62; O 0.96 0.82 2.46; O 0.19 1.59 -2.26; Zn 1.22 -2.53 -0.28; O 1.61 -1.41 -1.98; In 2.81 0.08 -1.20; Ga -1.47 0.93 -2.68; Ga -1.57 -2.04 -1.93; O -3.01 0.49 1.08; Ga 2.26 -0.45 2.30; O -1.57 -1.62 2.36; O -0.90 3.16 0.66; Zn -0.28 3.18 -1.20; O -0.46 -3.22 -1.06", "formation_energy_eV": {"r²SCAN": 0.9, "HSE06": 0.68, "DD-PBE0": 0.29, "HISS": 0.21, "HSE06, relaxed": 0.65}}, {"hydrogen_is": "H on metal", "hydrogen": [{"nearest_O_Å": 2.557, "its_metals": "In at 1.77 Å (4 O), Zn at 1.88 Å (4 O)", "Bader_charge_e": -0.39}], "H's_wavenumbers_cm⁻¹": [1625, 724, 641], "film's_change": {"furthest_move": "O by 1.82 Å", "move_over_0.5_Å": "2 O", "bonds_broken": "1 In–O", "bonds_made": "1 In–O"}, "atoms_within_3.5_Å_xyz": "H 0.00 0.00 0.00; In -1.59 0.65 0.41; Zn 1.80 0.41 -0.38; O 2.14 -0.48 1.31; O -0.63 -2.35 1.10; O 1.32 2.28 -0.66; O -0.23 0.50 -2.67; Ga 1.13 -1.94 1.77; O -2.52 -0.30 -1.39; O -0.99 1.10 2.62; O -1.69 2.46 -0.84; O 2.38 -0.91 -1.81; In 0.51 -1.52 -2.71; Ga -0.10 3.09 -1.44", "formation_energy_eV": {"r²SCAN": 0.96, "HSE06": 0.78, "DD-PBE0": 0.4, "HISS": 0.34, "HSE06, relaxed": 0.75}}], "level_(+1/−1)_with_H⁻_alone_at_−1,_from_the_conduction_edge_eV": {"r²SCAN": 1.06, "HSE06": 0.88, "DD-PBE0": 0.51, "HISS": 0.55, "HSE06, relaxed": 0.85}, "methods_agree_on_its_sign": true, "lowest_hydroxyls_beside_two_trapped_electrons_at_charge_−1,_from_393_starts": [{"hydrogen_is": "a hydroxyl", "hydrogen": [{"nearest_O_Å": 0.973, "next_O_Å": 2.28, "between_those_O_Å": 3.15, "nearest_O's_metals": "Ga at 2.02 Å (5 O), Zn at 2.19 Å (5 O), In at 2.34 Å (4 O)", "Bader_charge_e": 0.6}], "trapped_electrons": {"of_the_highest_filled_level": "In with 4 O has 23% (and gains 0.61 e), In with 5 O has 17% (and gains 0.47 e)", "closest_of_those_metals": "In–In at 2.85 Å, against 3.43 in the perfect film"}, "H's_wavenumbers_cm⁻¹": [3618, 838, 784], "film's_change": {"furthest_move": "O by 2.96 Å", "move_over_0.5_Å": "2 O and 2 In", "bonds_broken": "5 In–O and 1 Zn–O", "bonds_made": "2 In–O, 1 Ga–O and 1 Zn–O"}, "atoms_within_3.5_Å_xyz": "H 0.00 0.00 0.00; O 0.19 -0.78 -0.55; O -0.41 2.24 0.10; Zn -0.17 -0.07 -2.59; Ga -1.21 -2.22 -0.67; O 2.48 0.27 0.93; In 2.14 -1.74 0.31; Ga 0.44 2.49 -1.49; O 1.52 1.13 -2.36; O -2.99 0.54 0.29; O -1.55 -2.35 1.18; O -1.84 -1.09 -2.21; O -0.65 -0.17 3.01; Zn -2.25 2.31 0.64; O -0.94 1.74 -2.64; In -2.47 -0.77 2.06", "formation_energy_eV": {"r²SCAN": 0.13, "HSE06": -0.06, "DD-PBE0": -0.42, "HISS": -0.29, "HSE06, relaxed": -0.11}, "notes": ["The film doesn't go back once this form is undone, but in r²SCAN stays 1.74 eV over where it began, which could hide a gain of its own."]}, {"hydrogen_is": "a hydroxyl", "hydrogen": [{"nearest_O_Å": 0.984, "next_O_Å": 1.76, "between_those_O_Å": 2.73, "nearest_O's_metals": "In at 2.04 Å (5 O), In at 2.16 Å (6 O)", "Bader_charge_e": 0.62}], "trapped_electrons": {"of_the_highest_filled_level": "In with 4 O has 21% (and gains 0.64 e), In with 4 O has 15% (and gains 0.44 e)", "closest_of_those_metals": "In–In at 2.82 Å, against 4.71 in the perfect film"}, "H's_wavenumbers_cm⁻¹": [3318, 1112, 764], "film's_change": {"furthest_move": "In by 1.77 Å", "move_over_0.5_Å": "1 In and 1 O", "bonds_broken": "3 In–O and 1 Ga–O", "bonds_made": "1 In–O and 1 Ga–O"}, "atoms_within_3.5_Å_xyz": "H 0.00 0.00 0.00; O 0.67 -0.72 -0.02; O -1.07 1.35 0.40; In 2.46 -0.02 0.69; O -1.81 -1.57 1.17; In 0.00 -2.68 0.57; In -0.02 1.81 2.31; In -2.94 -0.07 -0.09; Ga -1.15 2.92 -0.50; O 2.03 1.69 1.84; O -0.35 0.12 3.42; O 1.54 -0.06 -3.11", "formation_energy_eV": {"r²SCAN": 0.5, "HSE06": 0.18, "DD-PBE0": -0.19, "HISS": -0.17, "HSE06, relaxed": 0.15}, "notes": ["Here, in r²SCAN, the highest filled level lies over the conduction edge or within 0.3 eV of it, so in a larger cell the band may take its electrons."]}], "that_level_with_the_lower_of_H⁻_and_a_hydroxyl_beside_two_trapped_electrons_eV": {"r²SCAN": 0.68, "HSE06": 0.51, "DD-PBE0": 0.15, "HISS": 0.31, "HSE06, relaxed": 0.47}, "methods_agree_on_that_one's_sign": true, "notes": ["The defect was undone at 52 minima of charge +1, and the film gained under 0.05 eV at each."], "run_times": ["rough r²SCAN relaxations of a search, in our DFT code, 58 runs (175 atoms): 125 to 865 s each on 8 vCPUs (AMD EPYC, Intel Xeon).", "r²SCAN single points at the search's sites, with the search for lower states, in our DFT code, 5 runs (175 atoms): 16 to 116 s each on one H200.", "r²SCAN single points at the search's sites, with the search for lower states, in our DFT code (175 atoms): 13 s on one H100.", "rough r²SCAN relaxations of a search, in our DFT code, 24 runs (174 to 175 atoms): 8 to 57 s each on one H200.", "r²SCAN relaxation and single point, in our DFT code, 10 runs (174 to 175 atoms): 12 to 15 s each on one H200.", "single points in HSE06, DD-PBE0, HISS, with the search for lower states, in our DFT code, 21 runs (174 to 175 atoms): 38 to 60 s each on one H200.", "HSE06 relaxation and single point, in our DFT code, 10 runs (174 to 175 atoms): 20 to 36 s each on one H200.", "single points in r²SCAN, HSE06, DD-PBE0, HISS, with the search for lower states, in our DFT code (174 atoms): 121 s on one H200.", "single points in HSE06, with the search for lower states, in our DFT code (174 atoms): 51 s on one H200.", "the whole cell's rough r²SCAN force constants, by finite differences, in our DFT code, 18 runs (175 atoms): 127 to 236 s each on one H200.", "r²SCAN saddle search and single point, in our DFT code, 11 runs (175 atoms): 13 to 26 s each on one H200.", "HSE06 saddle search and single point, in our DFT code, 11 runs (175 atoms): 27 to 83 s each on one H200.", "the molecule H₂ in each method, in our DFT code (2 atoms): 179 s on 8 vCPUs (AMD EPYC).", "r²SCAN saddle search and single point, in our DFT code, 6 runs (175 atoms): 246 to 906 s each on 8 vCPUs (AMD EPYC, Intel Xeon).", "single points in HSE06, DD-PBE0, HISS, with the search for lower states, in our DFT code, 6 runs (175 atoms): 40 to 57 s each on one H100.", "HSE06 saddle search and single point, in our DFT code, 6 runs (175 atoms): 30 to 41 s each on one H100.", "the whole cell's rough r²SCAN force constants, by finite differences, in our DFT code, 6 runs (175 atoms): 156 to 244 s each on one H100.", "r²SCAN force constants by finite differences, in our DFT code, 9 runs (175 atoms): 10 to 17 s each on one H200.", "rough r²SCAN relaxations of a search, in our DFT code, 104 runs (174 to 175 atoms): 351 to 3,051 s each on 4 vCPUs (AMD EPYC, Intel Xeon).", "r²SCAN relaxation and single point, in our DFT code, 3 runs (174 to 175 atoms): 173 to 261 s each on 8 vCPUs (AMD EPYC).", "single points in HSE06, DD-PBE0, HISS, with the search for lower states, in our DFT code, 2 runs (175 atoms): 909 to 1,606 s each on 16 vCPUs (AMD EPYC, Intel Xeon).", "HSE06 relaxation and single point, in our DFT code, 2 runs (175 atoms): 486 to 1,420 s each on 16 vCPUs (AMD EPYC, Intel Xeon).", "r²SCAN force constants by finite differences, in our DFT code, 2 runs (175 atoms): 526 to 825 s each on 8 vCPUs (AMD EPYC, Intel Xeon)."]}